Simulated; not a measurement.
{"formula": "Rh2IrGa3", "space_group": "P4/mmm", "property": "plasma frequency and Fermi velocity", "method": {"name": "r²SCAN", "program": "The DFT code and BoltzTraP2 26.3.1", "known_error": "In our tests on 28 metals, its plasma frequencies missed the measured ones by 13% in the median and were mostly too high, most of all in the magnets Fe and FeSn, at 1.7 and 2.6 times the measured."}, "notes": ["BoltzTraP2 interpolated the bands from 4140 irreducible k-points. The sums over the Fermi surface are at 300 K, without spin–orbit coupling. The plasma frequency is Drude's, unscreened. All electrons are taken to have one mean free path λ, which isn't calculated. Correlations that make electrons heavier are left out."], "values": {"plasma_frequency_eV": 4.67, "rms_fermi_velocity_1e5_m_per_s": 6.32, "resistivity_times_mean_free_path_1e-16_ohm_m2": 17.1, "lowest_plasma_frequency_eV": 4.49, "highest_plasma_frequency_eV": 4.76, "resistivity_times_mean_free_path_along_best_axis_1e-16_ohm_m2": 16.2, "resistivity_times_mean_free_path_along_worst_axis_1e-16_ohm_m2": 19.1}, "structure": {"cell": {"a": 3.01, "c": 9.039}, "sites": [["Rh", "2g", 0, 0, 0.3342], ["Ir", "1a", 0, 0, 0], ["Ga", "1d", 0.5, 0.5, 0.5], ["Ga", "2h", 0.5, 0.5, 0.1695]], "relaxed_in": "r²SCAN", "starting_structure": "a calculated one from the Alexandria database"}, "ground_state": {"method": "r²SCAN", "program": "dft", "energy_above_hull_meV_per_atom": 2, "magnetic_order": "none"}, "notes_on_the_results": {"notes": ["The plasma frequency is 4.76 eV in the ab plane and 4.49 along c, with a root mean square of 4.67. On their own k-mesh, these sums have 0.28 states per eV and atom at the Fermi level.", "The resistivity times λ is 16.2 × 10⁻¹⁶ Ω m² in the ab plane and 19.1 along c, with a harmonic mean of 17.1."]}, "run_times": {"this_property": ["r²SCAN single point with band energies, 6 runs (6 atoms, 486 k-points): from 12 s (bands at 98 k-points) to 26 s (bands at 320 k-points) on 4 vCPUs (AMD EPYC), summing to 1.8 min.", "r²SCAN single point with band energies, 4 runs (6 atoms, 486 k-points): from 8 s (bands at 576 k-points) to 39 s (bands at 2,070 k-points) on 16 vCPUs (AMD EPYC), summing to 72 s.", "BoltzTraP2, band interpolation and Boltzmann transport, 4 runs (6 atoms, 5 bands): from 11 s (98 irreducible k-points) to 21 s (1,496 irreducible k-points) on 4 vCPUs (Intel Xeon), summing to 60 s.", "BoltzTraP2, band interpolation and Boltzmann transport (6 atoms, 5 bands, 4,140 irreducible k-points): 84 s on 32 vCPUs (Intel Xeon).", "Together these used 75 vCPU-minutes."]}}